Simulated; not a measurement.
{"step": "Co(CH2CHCH2)(CO)3* + H* → Co(CO)3* + CH3CHCH2*", "face": "CoSi(100)", "about": "Part of a network of reactions for the thermal atomic layer deposition of CoSi on itself. The slab was cut from the crystal at rev-vdW-DF2's lattice (a = 4.419 Å), and is 7.5 Å thick, with its lowest 50% of atoms held and Co and Si outermost. In rev-vdW-DF2 it had the lowest surface energy, by only 1 to 3%, of 29 endings of 6 low-index faces that aren't polar, each in its smallest cell, at chemical potentials midway between those of the film's equilibria with its two neighbouring solids. In rev-vdW-DF2's tests of this slab with Cl, CO and an adatom, a finer k-mesh than the energies' moved an energy of adsorption by up to 0.008 eV (0.5%), a wider cell (where the site was the same) by 0.005 eV (0.3%), and more held layers by 0.01 eV (0.7%), where the percentages are of those energies' mean size. The clean slab has no moment in rev-vdW-DF2, but r²SCAN+rVV10 has a magnetic state that is 20 meV an atom lower, which isn't used.", "method": "Plane-wave PAW DFT in our DFT code. rev-vdW-DF2 made the structures and vibrations, from starts that learned potentials proposed, and r²SCAN+rVV10, optB88-vdW and RPBE are single points on those structures. optB88-vdW is close kin to rev-vdW-DF2, so their agreement shows little, and RPBE has no dispersion, so it binds large fragments too weakly. A star marks what is adsorbed. Each fragment is alone in its cell on a clean face, where a film that grows is crowded and rough. Energies are electronic, with no zero-point energy unless they say so. The slab is Co64Si64, with its lowest 64 atoms held, in a cell of 1.56 nm² by 25 Å, with a dipole correction. Its k-mesh is 2×2 shifted for structures and 2×2 shifted for energies, which are extrapolated from a Gaussian smearing of 0.2 eV. Each energy had a search for lower electronic states. rev-vdW-DF2's also tested for a magnet, and the other methods have spin only where it found one. Wavenumbers are with the slab held still, so by the reduced mass the stretch of a bond to one of its atoms is too low, by up to about half where that atom is much the lighter. Reactants and products are each at their lowest found, and apart, from runs that aren't among those timed here. For a metal complex that any cycle doses, a whole silane, H2, O2, O3 and N2O, that is only among the forms in which it lands from the gas. Atoms count as bonded within 1.22 times the sum of their covalent radii plus 0.1 Å, and hollows of different stacking aren't told apart.", "search": "The learned potential PET-MAD began 32 scans, and refined the lowest. Another learned potential climbed from 32 copies of the lowest tops. DFT tried 2 of the lowest paths, and a lower one may exist. Moves between sites and conformers are taken to be faster than the step. One calculator jumped between all these structures, which is the likely cause of any warning on its trajectory's energy.", "known_errors": ["Against 15 barriers of small molecules on Ru, Rh, Ir and NiAl, derived from measurements (three are those of functionals that match molecular beams, one of them RPBE), the mean absolute error was 0.41 eV (46% of the mean size) in rev-vdW-DF2, 0.50 (55%) in r²SCAN+rVV10, 0.35 (39%) in optB88-vdW and 0.16 (18%) in RPBE. On average rev-vdW-DF2 put the 7 from the gas 0.56 eV (77%) too low, the 5 splittings on the surface 0.29 eV (31%) too low and the 3 recombinations 0.28 eV (22%) too high. In rev-vdW-DF2, 29 differences between them of over 0.2 eV (0.87 on average) were 58% off, and 86% had the right sign. So rev-vdW-DF2 missed our pass mark (0.2 eV and 25%, with differences under 50% off and 85% right in sign). RPBE met it. Trends between faces are barely tested. No measured case had a halogen, a precursor or a large ligand, or was on Mo or a silicide.", "In all 26 whole reactions that were checked against tabulated enthalpies (of metal halides, carbonyls and RuO₄), all four methods put the way from the gaseous precursor to the film too far uphill, by a mean 1.6 to 1.9 eV a molecule (47% to 57% of the mean size). Their spread doesn't show this error, and how it's shared among the steps is unknown.", "A random 162 steps were searched again on PET-MAD alone, about three times as hard and from another seed. In rev-vdW-DF2 its top was over 0.1 eV lower (about 14% of a typical barrier) in 24, and that much higher in 11. Only 10 of the lower ones were converged saddles that lead to the products, and those were at most 0.5 eV lower.", "As a test of the program alone, VASP made r²SCAN+rVV10 single points on the same structures for 1099 steps of smaller fragments without spin. Its barriers differed from our DFT code's by a mean 0.004 eV (0.6% of their mean size), and by at most 0.03."], "outcome": "The top is a saddle that was converged on DFT's forces, with a negative curvature along its mode. DFT relaxations from its two sides gave the structures before and after it. Those could stop at 0.05 eV/Å, so either may be a shelf and no true minimum. It's the highest point of a path of several stages, not all of which DFT followed.", "top_above_the_reactants_eV": {"rev-vdW-DF2": 0.81, "r²SCAN+rVV10": 0.96, "optB88-vdW": 0.76, "RPBE": 0.65, "range": "0.31 eV, 39% of their mean size (0.20 eV without RPBE)"}, "reaction_energy_eV": {"rev-vdW-DF2": -1.77, "r²SCAN+rVV10": -1.74, "optB88-vdW": -1.8, "RPBE": -2.16, "range": "0.42 eV, 22% of their mean size (0.06 eV without RPBE)", "signs": "agree"}, "rates": {"about": "By transition-state theory, at kT/h over the highest in free energy of the top and the two sides, with no tunnelling, diffusion or count of equivalent paths. Where two fragments meet, a constant is per site, and is to be multiplied by both coverages. The adsorbate's atoms vibrate harmonically on a rigid slab, with imaginary modes and those under 50 cm⁻¹ raised to that, which understates the entropy of what is loosely bound.", "°C": [200, 300, 400], "forward": {"rev-vdW-DF2_zero_point_change_to_the_top_eV": -0.02, "rev-vdW-DF2_prefactor_over_the_top_at_300_°C_per_s": "5.6e+13", "log10_rate_constant_per_s": {"rev-vdW-DF2": [5.2, 6.8, 7.9], "r²SCAN+rVV10": [3.7, 5.5, 6.8], "optB88-vdW": [5.7, 7.2, 8.2], "RPBE": [7.0, 8.2, 9.1], "range": [3.3, 2.7, 2.3], "range_without_RPBE": [2.0, 1.7, 1.4]}}, "backward": {"rev-vdW-DF2_zero_point_change_to_the_top_eV": -0.11, "rev-vdW-DF2_prefactor_over_the_top_at_300_°C_per_s": "1.8e+12", "log10_rate_constant_per_s": {"rev-vdW-DF2": [-14.1, -9.4, -6.2], "r²SCAN+rVV10": [-15.3, -10.5, -7.1], "optB88-vdW": [-13.9, -9.3, -6.1], "RPBE": [-16.5, -11.5, -7.9], "range": [2.6, 2.2, 1.8], "range_without_RPBE": [1.4, 1.2, 1.0]}}}, "in_rev-vdW-DF2": {"apart": {"Co(CH2CHCH2)(CO)3*": "Co to 2 Co and 1 Si; C to 1 Co (×2); C to 1 Co and 1 Si; O to 1 Si", "H*": "H to 1 Co and 1 Si", "Co(CO)3*": "Co to 3 Co and 1 Si; C to 1 Co (×2)", "CH3CHCH2*": "C to 1 Co (×2)"}, "along_the_path": {"before": {"eV_against_the_top_on_the_structures_mesh": -0.1, "parting_Co1–C7_Å": 2.06, "forming_C2–H16_Å": 2.28, "bonded": "Co to 1 Co and 1 Si; C to 1 Co (×2); H to 1 Co and 1 Si"}, "top": {"eV_against_the_top_on_the_structures_mesh": 0.0, "parting_Co1–C7_Å": 2.06, "forming_C2–H16_Å": 1.73, "bonded": "Co to 1 Co and 1 Si; C to 1 Co (×2); H to 1 Co"}, "after": {"eV_against_the_top_on_the_structures_mesh": -0.69, "parting_Co1–C7_Å": 2.08, "forming_C2–H16_Å": 1.11, "bonded": "Co to 1 Co and 1 Si; C to 1 Co"}}, "at_the_top": {"bonds_to_the_slab_Å": {"Co1–Si(s)": [2.33], "Co1–Co(s)": [2.58], "C2–Co(s)": [2.13], "C14–Co(s)": [1.83], "H16–Co(s)": [1.48]}, "own_bonds_Å": {"Co1–C5": 2.19, "C2–C5": 1.49, "Co1–C7": 2.06, "C5–C7": 1.42, "Co1–C10": 1.78, "C10–O11": 1.16, "Co1–C12": 1.78, "C12–O13": 1.16, "Co1–C14": 2.04, "C14–O15": 1.18}, "bader_charge_e": -0.6, "bader_charges_e": {"Co1": 0.47, "C2": -0.12, "C5": -0.12, "C7": -0.1, "C10": 0.92, "O11": -1.13, "C12": 0.9, "O13": -1.13, "C14": 0.75, "O15": -1.11}, "work_function_eV": {"clean": 4.79, "with_it": 4.78}, "d_band_centre_of_the_bonded_atoms_when_clean_eV": -1.05, "largest_move_of_a_slab_atom_Å": 0.23, "wavenumbers_cm-1": "665i 38 46 62 72 82 106 115 146 164 179 211 232 281 326 340 373 393 419 431 451 465 481 500 509 539 568 732 824 888 931 969 1022 1098 1183 1212 1350 1401 1461 1810 1939 1980 2035 2926 2963 2994 3026 3107", "structure_Å": "Co1 0.00 0.00 2.24; C2 -2.18 2.28 2.12; H3 -3.22 2.58 2.27; H4 -1.58 2.87 2.83; C5 -2.02 0.83 2.42; H6 -2.76 0.17 1.95; C7 -1.45 0.38 3.64; H8 -1.82 -0.55 4.09; H9 -1.11 1.11 4.38; C10 0.79 1.51 2.76; O11 1.30 2.48 3.12; C12 -0.32 -1.71 2.60; O13 -0.58 -2.82 2.83; C14 1.93 -0.54 1.85; O15 2.82 -0.65 2.61; H16 -1.20 3.34 1.16; Si(s) -0.87 0.48 0.13; Co(s) 1.36 -0.58 0.11; Co(s) -1.86 2.62 0.04"}}, "notes": ["Whatever has over nine atoms other than H is in a wider cell than the rest. Each energy is taken against its own cell's clean slab."], "doubts": ["Some of these results are doubtful; see the notes after them."], "notes_on_the_results": {"doubts": ["Co(CH2CHCH2)(CO)3* has a moment, but r²SCAN+rVV10 would make the whole slab a magnet. So that method ran without spin, and its energy includes rev-vdW-DF2's change with spin, of -0.00 eV."]}, "run_times": ["a search for a fragment's poses with the learned potential PET-MAD (143 atoms): 3,067 s on 16 vCPUs (AMD EPYC).", "a search for a step's saddles with the learned potential PET-MAD (144 atoms): 2,993 s on 16 vCPUs (Intel Xeon).", "rev-vdW-DF2 search for a saddle and its ends in our DFT code, with the learned potential PET-MAD choosing the steps (144 atoms): 3,077 s on 16 vCPUs (Intel Xeon).", "rev-vdW-DF2 relaxation of a slab in our DFT code (128 atoms): 64 s on 16 vCPUs (AMD EPYC).", "rev-vdW-DF2 single point on a slab in our DFT code, with a search for lower electronic states, 3 runs (128 to 144 atoms): 55 to 2,525 s each on 16 vCPUs (AMD EPYC).", "r²SCAN+rVV10 single point on a slab in our DFT code, with a search for lower electronic states, 2 runs (128 to 144 atoms): 196 to 389 s each on 16 vCPUs (AMD EPYC).", "optB88-vdW single point on a slab in our DFT code, with a search for lower electronic states, 2 runs (128 to 144 atoms): 63 to 82 s each on 16 vCPUs (AMD EPYC).", "RPBE single point on a slab in our DFT code, with a search for lower electronic states, 2 runs (128 to 144 atoms): 44 to 45 s each on 16 vCPUs (AMD EPYC).", "searches for saddles and their ends with a learned potential, and not DFT (144 atoms): 33 s on one shared H100.", "rev-vdW-DF2 force constants of an adsorbate by finite differences in our DFT code, 3 runs (144 atoms): 981 to 1,643 s each on 16 vCPUs (AMD EPYC)."]}